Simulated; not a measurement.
{"formula": "BaBeF4", "space_group": "Pnma", "property": "large polarons", "method": {"name": "r²SCAN, by Fröhlich's model and Feynman's solution of it, from the band masses, the Born charges and the vibrations at Γ", "program": "dft", "known_error": "In our tests on six simple semiconductors and halides, the electrons' coupling lay within 20% of the value that follows from measurements in five (listed by Devreese, arXiv:cond-mat/0004497) and was half of it in CuCl (whose measured phonon we took from memory), and holes, edges of d or f bands and compounds of Pb, Bi or Po weren't tested."}, "notes": ["Masses are in electron masses, at the polar phonons' energy from each band edge, and α is the Fröhlich coupling. The model leaves out short-range forces, which can trap a carrier whatever its α.", "Here k is in the reciprocal vectors of the cell that is given.", "The remaining notes are on the crystal's structure and ground state.", "The gap of a halide in r²SCAN is typically 25 to 35% too narrow, by our tests."], "caution": "Some of these results are doubtful; see the notes after them.", "structure": {"cell": {"a": 8.874, "b": 5.261, "c": 7.042}, "sites": [["Ba", "4c", 0.1874, 0.25, 0.1544], ["Be", "4c", 0.0539, 0.25, 0.6937], ["F", "4c", 0.1738, 0.25, 0.5361], ["F", "4c", 0.389, 0.25, 0.8715], ["F", "8d", 0.08, 0.0121, 0.8211]], "relaxed_in": "r²SCAN", "starting_structure": "a measured one from the Crystallography Open Database"}, "values": {"electron_frohlich_coupling": null, "electron_polaron_binding_meV": null, "electron_polaron_mass_m_e": null, "hole_frohlich_coupling": null, "hole_polaron_binding_meV": null, "hole_polaron_mass_m_e": null, "mean_longitudinal_polar_phonon_meV": null}, "ground_state": {"method": "r²SCAN", "program": "dft", "energy_above_hull_meV_per_atom": 0, "magnetic_order": "none"}, "notes_on_the_results": {"notes": ["A polar vibration is so soft that the coupling depends on small errors in the forces. The lowest polar one lies at 21 cm⁻¹, and its kinetic energy is 80% F and 18% Ba. Adding (2.5 meV)² to the square of each vibration's energy changes the coupling by more than our limit of 8%.", "ε∞ is 2.21 and ε₀ is too large to be sure of, and 1/ε∞ − 1/ε₀, as a mean over directions, is 0.400. The longitudinal polar modes that screen most lie between 6 and 112 meV. One mean stands for them only roughly. Of all this, only ε∞ counts as a value.", "Electrons, at Γ: the conductivity mass is 0.54, and α uses ⟨√m⟩² = 0.54. Summed over the polar modes, α is 7.34, and with a mean phonon of 27 meV the length √(ħ/2mω) is 16.0 Å. The polaron is bound by 237 meV, and its mass is 11. The polaron's binding and mass are unsure, since so strongly coupled a carrier may well trap itself and hop, which a large polaron's model doesn't describe. None of these numbers for the electrons counts as a value, since they rest on that soft vibration.", "Holes, at a point near k = (0, 0, 0.33): their bands are flat in some direction, so they have no mass, and the model doesn't apply.", "The lowest vibration at Γ, at 21 cm⁻¹, is too near zero to tell whether the crystal would distort."]}, "run_times": {"this_property": ["r²SCAN DFPT Γ-point phonons, permittivity and Born charges with their ground state (24 atoms, 36 k-points, further k-points of its own for the field's response): 48 s on 16 vCPUs (AMD EPYC).", "r²SCAN single point with band energies, 2 runs (24 atoms, 36 k-points): 10 s (bands at 56 k-points) and 16 s (bands at 106 k-points) on 16 vCPUs (AMD EPYC).", "r²SCAN single point with band energies (24 atoms, 36 k-points, bands at 1 k-point): 14 s on 4 vCPUs (AMD EPYC).", "Together these used 21 vCPU-minutes."]}}